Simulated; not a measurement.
{"formula": "MoO3", "space_group": "Pnma", "property": "point defect", "of": {"defect": "interstitial Li"}, "method": {"name": "r²SCAN+rVV10 supercell at one k-point, searched from several starting structures in PBEsol, corrected for its size, and set against HSE06's band edges, with the energies of the states that are stable or nearly so from a larger supercell of 256 atoms", "program": "VASP 6.6.1, with our DFT code for the band edges and the permittivity, and pydefect 0.10.1 for the correction", "known_error": "This sort of defect wasn't checked systematically, but donors' levels deeper than 0.1 eV were 0.4 eV from measured ones on average, and anion vacancies' 0.6 eV; formation energies were 0.5 eV off for Schottky and Frenkel pairs, nearly all in halides, and a like calculation of neutral oxygen vacancies was 0.8 eV off; those tests had no larger supercell."}, "notes": ["Charges from +1 to −1 were calculated, in a supercell of 128 atoms whose images lie 10.7 Å apart. There, at one mean-value k-point, away from Γ, VASP relaxed 18 defect structures with PBEsol, and then, with r²SCAN+rVV10, the best at each charge that the defect held. A relaxation stops, often at its first step in the second functional, once it is predicted to gain under 4 meV more in the first or 8 meV in the second, and that gain is counted. One that runs out of steps may have up to 50 meV left. The size correction (after Kumagai and Oba) uses a static permittivity of 7 to 29 by axis.", "Only its likeliest places were calculated, so a lower one may have been missed. Only the nearest neighbours are listed, so longer bonds may be left out. In such a compound of Mo, HSE06's gap may be too wide as well as too narrow, and the levels' depths err with it. The edges' error also passes into the formation energies of charged states, and of those with a shallow or localised carrier.", "The remaining notes are on the crystal's structure and ground state.", "A real form can lie above another if it is made at high pressure or temperature. DFT can also misrank two forms, as r²SCAN puts rutile above anatase, and hcp Co above bcc.", "The gap in r²SCAN+rVV10 is typically 20 to 30% too narrow, by our tests."], "caution": "Some of these results are doubtful; see the notes after them.", "values": {"host_band_gap_eV": 3.27, "stable_charges": [1, 0], "further_charges_may_be_stable": true, "transition_levels": [{"charges": "+1/0", "above_valence_band_eV": null, "below_conduction_band_eV": null}], "formation_energy_with_fermi_level_at_valence_band_top_eV": {"+1": -1.7, "0": null}, "formation_energy_with_fermi_level_in_mid_gap_eV": -0.06, "growth_for_these_energies": {"chemical_potentials_from_elements_at_0_K_eV": {"Li": -3.73}, "in_equilibrium_with": ["solid Mo₉O₂₆ from the Materials Project", "solid Li₄Mo₅O₁₇ from the Materials Project"]}, "unpaired_electrons": {"+1": 0, "0": 1}}, "structure": {"cell": {"a": 13.767, "b": 3.677, "c": 3.906}, "sites": [["Mo", "4c", 0.105, 0.25, 0.0779], ["O", "4c", 0.0889, 0.25, 0.5206], ["O", "4c", 0.2256, 0.25, 0.0345], ["O", "4c", 0.4338, 0.25, 0.4999]], "relaxed_in": "r²SCAN+rVV10", "starting_structure": "a measured one from the Crystallography Open Database"}, "ground_state": {"method": "r²SCAN+rVV10", "program": "our DFT code", "energy_above_hull_meV_per_atom": 24, "magnetic_order": "none"}, "notes_on_the_results": {"notes": ["Aligned by the mean electrostatic potential, HSE06's valence-band top lies 0.65 eV below r²SCAN+rVV10's, and its conduction-band bottom 0.31 eV above r²SCAN+rVV10's, whose gap is 2.32 eV with the supercell's settings. Unless it is said below, a deep level stays put while those edges move, so its depth changes by that edge's shift.", "With r²SCAN+rVV10, VASP also relaxed the states that are stable or nearly so in a larger supercell, of 256 atoms whose images lie 15.6 Å apart, and corrected them likewise. That changed their energies by +0.02 eV at +1 and +0.04 eV at 0 with the electron trapped. The results include those changes, while the structures, the relaxation that follows a capture and any other state's energy are the first cell's. Counting from the valence-band top, the first cell alone gave (+1/0) at 2.69 eV. Not all of that is settled.", "It isn't known whether the defect can turn negative.", "At a charge of +1, it has 5 O at 1.90 to 1.99 Å. At a charge of 0 the defect has the localised electron. 30% of its orbital is on one Mo, with 24% in all on two more Mo nearby. The first Mo's 6 bonds to O, of 1.66 to 2.39 Å, change by between −0.05 and +0.08 Å.", "By these energies the crystal can't form from O₂ at 1000 K and 1 bar (−1.10 eV for O), so the growth that needs the least of that gas is taken, whether or not it is the best. From its element at 0 K, whatever else that would form, it costs 3.73 eV less.", "The following capture's numbers are only for information, and aren't settled, since the energy of one of its two charges isn't. At a charge of 0 the defect can capture a hole from the valence-band top, which frees 2.71 eV. The atoms then move, by 1.7 amu^½ Å in mass-weighted distance, and give 0.53 eV to phonons, so the emission peaks at 2.18 eV. Of that relaxation, 0.19 eV is the correction for the cell's size, mostly for the ions' polarisation beyond it. The motion and its forces are only those within the cell. By the forces that set off that motion, the phonons' mean energy is 66 meV, and so the Huang–Rhys factor is 8.0. That makes the band 0.44 eV wide at half its height in the cold, and 0.48 eV at 300 K. The two states' parabolas cross 2.2 eV up, which is the classical barrier to capture without light. Any error in HSE06's gap passes into these energies.", "At a charge of +1 at least one starting structure didn't settle, or rearranged the whole cell, and is left out.", "These further numbers aren't settled. A state at a charge of −1 isn't counted, since this method can't put a further, loosely held electron on the same footing as the trapped first one. If it is counted, then by r²SCAN+rVV10's own states, at +1, 0 and −1, without the trapped one, (+1/−1) lies 0.02 eV below the conduction-band bottom. A carrier in a wide orbital is counted from its band edge there, and moves with it from r²SCAN to HSE06. The energy of so spread an electron depends on the cell. At its one k-point, the perfect crystal's lowest empty level lies 0.17 eV above the conduction-band bottom.", "At a charge of 0 the electron is loosely trapped. In our tests such ones came out up to 1.1 eV deeper than in HSE06, so that charge's energy and levels aren't settled.", "These numbers aren't settled, and are only for information. With the Fermi level at the valence-band top, the formation energy came out at 1.01 eV at a charge of 0. A localised carrier's energy is from an orbital of the distorted cell without it, and moves with its band edge from r²SCAN to HSE06. Counted from the valence-band top, the runs put the level (+1/0) at 2.71 eV.", "With the Fermi level less than 1.70 eV above the valence-band top its energy is below zero, so it would form until it had pushed the Fermi level back.", "The remaining notes are on the crystal's structure and ground state.", "The crystal lies 24 meV per atom above another structure of this formula, in space group P2_1/c."]}, "run_times": {"this_property": ["Our DFT code, r²SCAN single point, 2 runs (16 atoms): 12 s (50 k-points) and 14 s (196 k-points) on 4 vCPUs (Intel Xeon).", "Our DFT code, r²SCAN single point with band energies, 3 runs (16 atoms): from 7 s (50 k-points, bands at 8 k-points) to 12 s (120 k-points, bands at 4 k-points) on 4 vCPUs, summing to 29 s.", "Our DFT code, HSE06 single point with band energies (16 atoms, 50 k-points, bands at 5 k-points): 41 s on 16 vCPUs (AMD EPYC).", "Our DFT code, r²SCAN DFPT Γ-point phonons, permittivity and Born charges with their ground state (16 atoms, 50 k-points, further k-points of its own for the field's response): 2.6 min on 4 vCPUs (Intel Xeon Platinum 8488C).", "pydefect, finite-size charge corrections, 26 runs: 2 to 7 s each on 4 vCPUs, summing to 81 s.", "Its runs, timed or not, include those on the perfect crystal, and any on an element, but not those behind its hull of competing phases."]}}